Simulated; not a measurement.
{"formula": "Na3LiNp3Se8", "space_group": "R-3m", "property": "Mössbauer parameters", "of": {"nucleus": "237Np"}, "method": {"name": "r²SCAN+rVV10", "program": "dft", "known_error": "In our tests its isomer shifts missed 6 measured ones by 6 mm/s on average, of a range of 92."}, "notes": ["The parameters are for atoms at rest. They are calculated with harder PAW data than usual. Velocities are for the γ ray of 59.54 keV. The coupling is eQVzz, for the ground level's tabulated quadrupole moment Q of +3886 mb (Stone, IAEA, INDC(NDS)-0833, 2021).", "The isomer shift is against NpAl₂, from the density at the nucleus by a straight line that is fitted to the measured shifts of 6 sites. So few sites, of which only one is in a metal, make the known error itself unsure. The one of Np(VI) was missed by 16 mm/s when it was left out of the fit. We haven't compared this nucleus's calculated couplings with measured ones.", "Spin–orbit coupling is left out, which can move the gradients at and beside Np. In our tests it moved some heavy elements' by next to nothing, and Bi's in Bi₂Se₃ by over half.", "The gradients are those of the magnetic state, whose order, uneven filling of the orbitals or slight distortion can give a site a gradient or an asymmetry that the structure's symmetry forbids.", "The remaining notes are on the crystal's structure and ground state.", "A partly filled 5f shell has several states in r²SCAN, and a calculation can end in one that is up to 0.1 eV per atom above the lowest, with another gap and another ranking of the magnetic orders.", "The ground state's moments on neptunium are the spins alone, without the orbital moments that spin–orbit coupling brings. The real moments on neptunium, and their order, may be quite different, or they may vanish.", "r²SCAN puts the filled 5f levels of neptunium too high and the empty ones too low, so the real gap may be much wider than r²SCAN's.", "r²SCAN+rVV10 can choose the wrong magnetic order, or give one to a crystal that really has none."], "values": {"sites": {"Np": {"isomer_shift_mm_per_s": 0, "quadrupole_coupling_mm_per_s": null}}}, "structure": {"cell": {"a": 8.222, "c": 20.329}, "sites": [["Na", "9d", 0.5, 0, 0.5], ["Li", "3a", 0, 0, 0], ["Np", "9e", 0.5, 0, 0], ["Se", "6c", 0, 0, 0.2524], ["Se", "18h", 0.1628, 0.8372, 0.5917]], "relaxed_in": "r²SCAN+rVV10", "starting_structure": "a calculated one from the Alexandria database"}, "ground_state": {"method": "r²SCAN+rVV10", "program": "dft", "energy_above_hull_meV_per_atom": 61, "magnetic_order": "antiferromagnetic"}, "notes_on_the_results": {"notes": ["At Np the calculation gives a quadrupole coupling eQVzz of +23.02 to +27.07 mm/s, from Vzz = +11.8 to +13.8 and η = 0.23 to 0.38, with Vzz in 10²¹ V/m².", "No quadrupole coupling is given as a value, since the f shell may be partly filled, and this calculation can't be relied on for which of its orbitals are filled.", "No hyperfine field is given, since at Np it usually comes mostly from the 5f electrons' orbital moment, which needs spin–orbit coupling."]}, "run_times": {"this_property": ["r²SCAN+rVV10 single point with electric field gradients, with its SCF unconverged, 2 runs (30 atoms, 64 k-points, spin-polarised, 800 eV cutoff): 21 to 40 min each on 32 vCPUs (AMD EPYC).", "r²SCAN+rVV10 single point with electric field gradients (30 atoms, 64 k-points, spin-polarised, 800 eV cutoff): 67 min on 32 vCPUs (Intel Xeon).", "Together these used 68 vCPU-hours."]}}